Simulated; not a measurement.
{"step": "Si–H + H in a bond of the channel → bare Si + H₂, in a cell of charge +1", "site": "a dangling bond on Si, backed by three C", "place": "0.8 Å into the 4H-SiC from interface 1, the Si face, (0001), of 4H-SiC under SiO₂", "stack": "SiO₂ on the polar faces of 4H-SiC", "series": ["H that takes the H off one passivated site (at H183, a dangling bond on Si, backed by three C) in a stack of SiO₂ on the polar faces of 4H-SiC, by that H", "the step X–H + H in a bond of the channel → bare X + H₂, in a cell of charge +1 (X is the site's own atom), at the dangling bonds in a stack of SiO₂ on the polar faces of 4H-SiC"], "model": "The clean cell has 282 atoms and is 11.1 × 11.1 Å in the plane. It repeats 15 Å of 4H-SiC and 11 Å of amorphous SiO₂, with no vacuum. In the plane the 4H-SiC has r²SCAN's lattice constant (a = 3.078 Å). The film is one small, fully bonded network of about 2.2 g/cm³, which stands in for the glass. Interface 1 has 11 Si–O bonds to the film, with one C adatom on three Si. Interface 2 has eight C–Si and three C–O bonds to the film. The cell is one of 48 networks that were annealed by switching bonds under a model of springs, with eight H atoms on chosen sorts of site. The learned potential PET-MAD relaxed the lowest, and r²SCAN chose among eight for a low energy, a clean gap, a small field in the channel and a usual density. The cell was aged until 47 anneals and pushes with PET-MAD proposed nothing that r²SCAN put 0.01 eV lower. r²SCAN then relaxed its atoms and its period. A real interface has many local structures, and this is only one.", "method": "Plane-wave PAW DFT in our DFT code, with waves that fade out about a cutoff of 510 eV and end at 561, the one k-point (¼, ¼, ¼) and 0.01 eV of Gaussian smearing. A model of springs sketched routes for this step, with its possible partners and the sides from which they meet. A learned potential followed those, and proposed 3 routes. The meta-GGA r²SCAN took a single point at each one's top, and relaxed the ends of each, with all atoms free in a fixed lattice. It ran a climbing-image nudged elastic band of five inner images on 2 of them, and the one with about the lowest top is given, with a preference for the named bonds and for low ends. The screened hybrid HSE06 then relaxed that route's ends and band again. The values in the double range-separated hybrid HISS are single points on HSE06's structures. A charge's periodic images are removed by this study's own solution of Komsa and Pasquarello's model for layered dielectrics. A band edge is the bulk's in the same functional, lined up by the potential in its layer. Every functional's start, top and end were solved with a search for lower electronic states. This is one step at one site of one model, and another mechanism can be lower. The energies have no vibrations, tunnelling or temperature.", "known_errors": "Against 10 measured activation energies of H₂'s reaction with dangling bonds and of the H's loss, with zero-point terms, HSE06 was 0.35 eV off on average (16% of their size). That missed our marks, but beat predicting no change between like cases. The others' mean misses were: HISS 0.36 eV (17%), r²SCAN 0.39 eV (18%). At the Si and Ge of a channel, its barriers counted from H₂ in the gas were on average 0.33 eV too low (21%), and its energies to free an H atom 0.48 eV too high (18%). Some of the measured barriers count from H₂ dissolved in the oxide, which could move that first error by 0.1 eV (6%) either way. Those are all in Si, SiGe, SiC or SiO₂, and no other material's, passivant's or step's energy was checked. This stack's HSE06 barrier for holes from 4H-SiC into amorphous SiO₂, at its (0001) face, is 0.64 eV (23%) under the median of 4 laboratories' measurements, which span 1.1 eV. This stack's HSE06 barrier for electrons from the valence edge of 4H-SiC into amorphous SiO₂, at its (0001) face, is 0.72 eV (12%) under one laboratory's measurement. In 162 cases drawn at random, a wider search from another seed found a top over 0.1 eV lower in r²SCAN for 11, by up to 1.05 eV (65% of its barrier). In 124 cases, VASP's r²SCAN barrier on the same structures differed by 0.01 eV on average (0.9%). A site alone was relaxed once from the clean stack's structure, with no search for lower forms. ", "notes": ["In HSE06 and r²SCAN the end's H₂ is stretched, so it is bound to the site and not free.", "In HSE06 the program warned that an end may lie above its minimum, which would make the barrier from it too low."], "conventions": "The reaction energy is the end's less the start's. Each is this route's own local minimum, with the reactants or the products side by side, and their lowest form can lie well under it. Atoms keep their numbers in the clean stack, but for added ones and the site's own H, which follow those, and z runs across the layers. Each near atom is given in one periodic image, so a bond may cross the cell's edge. An IAO charge is an atom's charge in our DFT code's intrinsic atomic orbitals. This thin cell's gap is wider than the bulk's, so it can hold a carrier on atoms that it would leave in a thick layer.", "bonds_in_HSE06": {"broken": ["C153–H284", "Si171–H283", "Si178–H284"], "formed": ["C153–Si178", "Si171–H284", "H283–H284"]}, "barrier_eV": {"HSE06": 0.52, "HISS": 0.65, "r²SCAN": 0.5}, "reverse_barrier_eV": {"HSE06": 0.92, "HISS": 0.98, "r²SCAN": 0.89}, "reaction_energy_eV": {"HSE06": -0.4, "HISS": -0.33, "r²SCAN": -0.38}, "eV over the neutral dangling bond alone, H₂ in the gas and a hole at the valence edge of 4H-SiC": {"start": {"HSE06": -1.01, "HISS": -1.42, "r²SCAN": -0.57}, "top": {"HSE06": -0.49, "HISS": -0.77, "r²SCAN": -0.06}, "end": {"HSE06": -1.41, "HISS": -1.75, "r²SCAN": -0.95}}, "agreement_of_the_functionals": {"spread_of_the_barrier": "0.15 eV, or 29% of HSE06's barrier", "all_give_the_reaction_energy_one_sign": true}, "paths": {"HSE06": {"distance_along_it_angstrom": [0.0, 0.52, 1.1, 1.73, 2.35, 2.75, 3.21], "uncorrected_energy_eV": [0.0, 0.05, 0.51, -0.28, -0.42, -0.41, -0.42], "lengths_angstrom": {"C153–Si178": [2.3, 2.02, 1.96, 1.95, 1.94, 1.94, 1.94], "C153–H284": [1.13, 1.12, 1.44, 2.08, 2.39, 2.43, 2.38], "Si171–H283": [1.46, 1.46, 1.57, 1.85, 1.96, 2.1, 1.93], "Si171–H284": [2.16, 1.89, 1.61, 1.76, 1.78, 1.61, 1.81], "Si178–H284": [1.77, 2.06, 2.47, 2.88, 3.38, 3.4, 3.36], "H283–H284": [2.18, 1.79, 1.1, 0.78, 0.79, 0.91, 0.79]}}, "r²SCAN": {"distance_along_it_angstrom": [0.0, 0.46, 0.85, 1.31, 1.76, 2.15, 2.59], "uncorrected_energy_eV": [0.0, 0.04, 0.1, 0.5, -0.08, -0.34, -0.4], "lengths_angstrom": {"C153–Si178": [2.42, 2.11, 1.99, 1.97, 1.96, 1.95, 1.95], "C153–H284": [1.14, 1.12, 1.13, 1.44, 1.92, 2.2, 2.4], "Si171–H283": [1.46, 1.46, 1.46, 1.57, 1.79, 1.92, 1.96], "Si171–H284": [2.18, 1.98, 1.79, 1.61, 1.7, 1.8, 1.81], "Si178–H284": [1.73, 1.9, 2.18, 2.47, 2.75, 3.01, 3.37], "H283–H284": [2.26, 1.94, 1.66, 1.11, 0.8, 0.78, 0.79]}}}, "hydrogen's_vibrations_in_r²SCAN": {"moving_atoms_with_all_others_held": ["H283", "H284"], "harmonic_modes_per_cm": {"start": [591, 798, 883, 1196, 2349, 2462], "top": ["1289i", 612, 1046, 1078, 1794, 1991], "end": [387, 457, 698, 793, 1079, 3691]}, "zero_point_energy_to_add_eV": {"barrier": {"H": -0.109, "D": -0.077}, "reverse_barrier": {"H": -0.036, "D": -0.026}, "reaction_energy": {"H": -0.073, "D": -0.051}}}, "rates": {"about": "Estimates as (kT/h) exp(−barrier/kT), with any zero-point term above, and with no entropy or tunnelling. They are for atoms that already lie as at that end, so the supply of a reactant isn't in them. A barrier under 0.15 eV has none, nor has a path with no top between its ends, or an end that is held or that lies over a dip. The isotope ratio is from the harmonic partition functions of the modes above. An error of 0.1 eV is a factor of 18 at 125 °C, and of 6 at 400 °C.", "forward at 125 °C": {"log10_per_second": {"HSE06": 7.7, "HISS": 6.1, "r²SCAN": 8.0}, "spread_in_decades": 1.9, "rate_over_that_with_D_for_every_moving_H": 2.8}, "forward at 400 °C": {"log10_per_second": {"HSE06": 10.1, "HISS": 9.1, "r²SCAN": 10.2}, "spread_in_decades": 1.1, "rate_over_that_with_D_for_every_moving_H": 2.0}, "reverse at 125 °C": {"log10_per_second": {"HSE06": 1.7, "HISS": 1.0, "r²SCAN": 2.1}, "spread_in_decades": 1.1, "rate_over_that_with_D_for_every_moving_H": 1.9}, "reverse at 400 °C": {"log10_per_second": {"HSE06": 6.5, "HISS": 6.1, "r²SCAN": 6.8}, "spread_in_decades": 0.7, "rate_over_that_with_D_for_every_moving_H": 1.8}}, "electrons_in_HSE06": {"gap of 4H-SiC, eV": 3.13, "start": {"iao_charges": {"H283": -0.1, "H284": 0.21, "Si171": 0.92, "C153": -0.96, "Si178": 1.04}, "localised orbitals over the valence edge of 4H-SiC": [{"eV": 3.05, "spin": "both", "filling": 0.0, "largest_shares": {"Si178": 0.12, "H284": 0.12, "C153": 0.09, "Si175": 0.06}}]}, "top": {"iao_charges": {"H283": -0.04, "H284": 0.26, "Si171": 1.04, "C153": -1.04, "Si178": 0.99}}, "end": {"iao_charges": {"H283": 0.12, "H284": 0.07, "Si171": 1.11, "C153": -1.05, "Si178": 1.0}, "localised orbitals over the valence edge of 4H-SiC": [{"eV": 3.01, "spin": "both", "filling": 0.0, "largest_shares": {"Si171": 0.2, "Si140": 0.06, "Si141": 0.04, "C155": 0.04}}]}}, "ends_in_HSE06": {"start": [{"atom": "H283", "bonds_angstrom": {"Si171": 1.458}}, {"atom": "H284", "bonds_angstrom": {"C153": 1.133, "Si178": 1.766}, "bond_angles_degrees": [103.0]}, {"atom": "Si171", "bonds_angstrom": {"H283": 1.458, "C156": 1.841, "C155": 1.882, "C153": 1.916}, "bond_angles_degrees": [98.8, 109.6, 110.1, 111.2, 112.9, 113.3]}, {"atom": "C153", "bonds_angstrom": {"H284": 1.133, "Si179": 1.873, "Si171": 1.916, "Si138": 1.953}, "bond_angles_degrees": [86.1, 91.4, 107.9, 108.3, 112.3, 148.3]}, {"atom": "Si178", "bonds_angstrom": {"H284": 1.766, "C160": 1.785, "C152": 1.863, "C181": 1.932}, "bond_angles_degrees": [77.9, 101.4, 101.8, 116.4, 123.8, 137.1]}], "end": [{"atom": "H283", "bonds_angstrom": {"H284": 0.789}}, {"atom": "H284", "bonds_angstrom": {"H283": 0.789, "Si171": 1.812}, "bond_angles_degrees": [86.6]}, {"atom": "Si171", "bonds_angstrom": {"H284": 1.812, "C156": 1.827, "C153": 1.836, "C155": 1.842}, "bond_angles_degrees": [81.6, 98.9, 113.7, 117.3, 117.5, 123.2]}, {"atom": "C153", "bonds_angstrom": {"Si171": 1.836, "Si179": 1.864, "Si138": 1.936, "Si178": 1.944}, "bond_angles_degrees": [101.5, 106.1, 107.3, 109.8, 110.5, 120.3]}, {"atom": "Si178", "bonds_angstrom": {"C160": 1.832, "C152": 1.917, "C153": 1.944, "C181": 1.987}, "bond_angles_degrees": [74.8, 103.5, 108.1, 109.7, 125.8, 127.2]}]}, "near_atoms_in_HSE06_angstrom": {"start": {"H284": [-0.59, -0.63, -0.36], "H283": [1.03, 0.43, 0.65], "C153": [-0.51, -0.09, -1.35], "Si171": [1.25, 0.4, -0.79], "Si179": [-1.8, 1.16, -0.84], "O277": [-1.82, 1.22, 0.79], "Si178": [-1.25, -2.21, -0.8], "O226": [1.68, -2.23, 0.97], "C156": [1.64, 2.1, -1.4], "C155": [2.53, -0.87, -1.33], "O264": [2.17, 0.02, 2.4], "Si138": [-0.52, -0.2, -3.3], "C152": [0.3, -3.13, -1.27], "Si211": [2.12, -1.59, 2.42], "C181": [-2.69, -2.41, 0.47], "O225": [0.4, 3.48, 0.84], "C163": [-3.46, 0.53, -1.39], "H182": [-2.69, -2.39, 1.55], "O241": [3.06, 2.2, 0.97], "Si220": [2.81, 1.51, 2.44], "C160": [-2.66, -2.43, -1.87], "Si176": [-3.73, -1.31, -0.89], "Si174": [3.31, 2.5, -0.64], "Si140": [2.51, -0.89, -3.23], "Si141": [1.64, 2.07, -3.27], "Si166": [-0.04, -4.9, -0.68], "Si175": [-3.07, -3.91, -0.82]}, "top, those over 0.1 Å from the start": {"H284": [0.0, 0.0, 0.0], "H283": [0.87, 0.32, 0.59], "C153": [-0.55, -0.21, -1.31], "Si171": [1.27, 0.35, -0.93], "Si178": [-1.19, -2.0, -0.83], "O264": [2.12, 0.03, 2.3]}, "end, those over 0.1 Å from the start": {"H284": [0.41, 0.59, 0.65], "H283": [1.11, 0.37, 0.95], "C153": [-0.56, -0.21, -1.38], "Si171": [1.15, 0.33, -0.98], "Si178": [-1.18, -1.97, -0.83], "O264": [2.15, 0.03, 2.28], "H182": [-2.66, -2.3, 1.54]}}, "other_routes_in_r²SCAN": ["Its top lies 0.12 eV over the given one's."], "run_times": ["r²SCAN relaxation in our DFT code (282 atoms): 48 s on 16 vCPUs (AMD EPYC).", "r²SCAN single point with a search for lower states in our DFT code, 5 runs (281 to 283 atoms): 95 to 135 s each on 16 vCPUs (AMD EPYC, Intel Xeon).", "sketches of the reaction's routes from a model of springs: 6 s on 2 vCPUs (AMD EPYC).", "searches for saddles and their ends with a learned potential, and not DFT (283 atoms): 68 s on one shared H100.", "r²SCAN single point in our DFT code, 3 runs (283 atoms): 29 to 63 s each on 16 vCPUs (AMD EPYC, Intel Xeon).", "r²SCAN relaxation of a reaction's end in our DFT code, 7 runs (281 to 283 atoms): 54 to 107 s each on 16 vCPUs (AMD EPYC, Intel Xeon).", "r²SCAN elastic band in our DFT code, 2 runs (283 atoms): 515 to 695 s each on 16 vCPUs (AMD EPYC, Intel Xeon).", "HSE06 relaxation in our DFT code (282 atoms): 221 s on 16 vCPUs (AMD EPYC).", "HSE06 single point with a search for lower states in our DFT code, 5 runs (281 to 283 atoms): 28 to 33 s each on one H200.", "HSE06 relaxation of a reaction's end in our DFT code, 2 runs (283 atoms): 13 s each on one H200.", "HSE06 elastic band in our DFT code (283 atoms): 87 s on one H200.", "HSE06 relaxation of a reaction's end in our DFT code (281 atoms): 336 s on 16 vCPUs (AMD EPYC).", "HISS single point with a search for lower states in our DFT code, 5 runs (281 to 283 atoms): 43 to 106 s each on one H200.", "r²SCAN displacements of hydrogen in our DFT code, 3 runs (283 atoms): 191 to 403 s each on 16 vCPUs (AMD EPYC, Intel Xeon)."]}